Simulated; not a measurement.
{"formula": "NdTaO4", "space_group": "C2/c", "property": "electric field gradients and quadrupole couplings", "method": {"name": "r²SCAN", "program": "our DFT code", "known_error": "In our tests on 74 crystals, 83 quadrupole couplings of various elements lay typically 10% from the measured ones, and within 25% four times in five, though small ones can be far off."}, "notes": ["The gradients are for atoms at rest. Vzz is the tensor's principal value of largest size. A coupling is the size of eQVzz/h, for the isotope's tabulated quadrupole moment Q (Stone, IAEA, INDC(NDS)-0833, 2021). A site's number counts its element's sites in the structure's order.", "Spin–orbit coupling is left out, which can move the gradients at and beside Ta. In our tests it moved some heavy elements' by next to nothing, and Bi's in Bi₂Se₃ by over half.", "Any hyperfine field from the 4f moments of Nd is left out.", "The remaining notes are on the crystal's structure and ground state.", "Nd is calculated as trivalent, with its 4f electrons held in the core, so their moment and levels are left out. Its PAW file is pslibrary's, regenerated with an added f projector that was set by agreement with VASP.", "The gap in r²SCAN is usually too narrow, but the 4f levels that are left out, above all Pr's and Tb's, can really lie inside a wide gap, and make the real one narrower still.", "The ground state's values with spin–orbit coupling are our DFT code's without it, plus the changes that VASP finds in r²SCAN, since our DFT code can't add it with our PAW files that hold 4f electrons in the core."], "caution": "Some of these results are doubtful; see the notes after them.", "values": {"sites": {"Nd": {"Vzz_1e21_V_per_m2": null}, "Ta": {"Vzz_1e21_V_per_m2": -26.3, "asymmetry": 0.11, "isotope": "181Ta", "quadrupole_coupling_size_MHz": 2019, "highest_NQR_line_MHz": 432}, "O1": {"Vzz_1e21_V_per_m2": -1.47, "asymmetry": 0.77, "Vzz_axis": "at 73° to its shortest bond (to Ta)", "isotope": "17O", "quadrupole_coupling_size_MHz": 0.912, "highest_NQR_line_MHz": 0.25}, "O2": {"Vzz_1e21_V_per_m2": -2.41, "asymmetry": 0.09, "Vzz_axis": "at 90° to its shortest bond (to Ta)", "isotope": "17O", "quadrupole_coupling_size_MHz": 1.49, "highest_NQR_line_MHz": 0.446}}}, "structure": {"cell": {"a": 7.175, "b": 11.302, "c": 5.135, "beta": 130.03}, "sites": [["Nd", "4e", 0, 0.1316, 0.25], ["Ta", "4e", 0, 0.5995, 0.25], ["O", "8f", 0.15, 0.294, 0.6602], ["O", "8f", 0.2356, 0.4684, 0.1993]], "relaxed_in": "r²SCAN", "starting_structure": "a measured one from the Crystallography Open Database"}, "ground_state": {"method": "r²SCAN", "program": "our DFT code", "energy_above_hull_meV_per_atom": 0, "magnetic_order_without_4f_moments": "none"}, "notes_on_the_results": {"notes": ["In 10²¹ V/m², Vzz comes out as +7.71 (asymmetry 0.96) at Nd. That isn't given as a value, since the 4f electrons are frozen as a round shell, which leaves out their own gradient.", "By Löwdin's projections, O1's p orbital along the axis of Vzz holds 1.68 electrons, and the two across it 1.63 each on average; O2's p orbital along the axis of Vzz holds 1.70 electrons, and the two across it 1.65 each on average. These counts move charge from anions to cations, so they compare only between sites with like neighbours, and to about 0.03 electron. In our tests an imbalance of under 0.2 electron followed the gradient poorly.", "Where the asymmetry is near 1, Vzz's sign and axis say little."]}, "run_times": {"this_property": ["Our DFT code, r²SCAN single point with electric field gradients (12 atoms, 256 k-points): 14 s on 4 vCPUs (AMD EPYC).", "Our DFT code, r²SCAN single point (12 atoms, 256 k-points): 30 s on 4 vCPUs (AMD EPYC).", "Together these used 2.9 vCPU-minutes."]}}